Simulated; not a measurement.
{"formula": "Cs2La2HfS6", "space_group": "C2/m", "property": "refractive index and optical absorption", "method": {"name": "r²SCAN+rVV10 by independent particles, moved to HSE06's gap, without excitons, local fields, phonons or spin–orbit coupling", "program": "dft", "known_error": "In our tests on 54 crystals with direct gaps over 1.2 eV, it missed the refractive index measured below the gap by 3% on average, while Abbe numbers were about a quarter too high, and absorption near the edge was often only half the measured."}, "notes": ["r²SCAN+rVV10 misplaces the f levels of La, so the transitions from or to them are unreliable.", "The onsets share the error of HSE06's gap. In our tests on 150 semiconductors to which it gave 1 to 4 eV, HSE06 missed the measured gap by 0.3 eV on average, and was up to about 1 eV too narrow in ionic ones.", "Coordinates of k are in the reciprocal axes of the conventional cell.", "The remaining notes are on the crystal's structure and ground state.", "The gap in r²SCAN+rVV10 is typically 20 to 30% too narrow, by our tests."], "structure": {"cell": {"a": 7.138, "b": 12.196, "c": 8.476, "beta": 106.74}, "sites": [["Cs", "4g", 0, 0.172, 0], ["La", "4h", 0, 0.334, 0.5], ["Hf", "2c", 0, 0, 0.5], ["S", "4i", 0.2361, 0, 0.3207], ["S", "8j", 0.2127, 0.151, 0.6798]], "relaxed_in": "r²SCAN+rVV10", "starting_structure": "a calculated one from the Alexandria database"}, "values": {"refractive_index_at_long_wavelengths": 2.17, "electronic_permittivity": 4.73, "refractive_index_at_589_nm": 2.29, "refractive_index_at_589_nm_by_polarisation": {"perpendicular to the ab plane": 2.18, "along a": 2.35, "along b": 2.35}, "birefringence_at_long_wavelengths": 0.13, "birefringence_at_589_nm": 0.17, "abbe_number": 13, "onset_of_direct_absorption_at_1_per_μm_eV": 3.52, "onset_above_band_gap_eV": 0.31, "onset_of_direct_absorption_at_10_per_μm_eV": 3.71, "direct_absorption_at_589_nm_per_μm": 0, "efficiency_of_an_ideal_solar_cell_0.5_μm_thick_by_direct_absorption_percent": 1.2}, "ground_state": {"method": "r²SCAN+rVV10", "program": "dft", "energy_above_hull_meV_per_atom": 48, "magnetic_order": "none"}, "notes_on_the_results": {"notes": ["Every transition is moved up by 0.60 eV, which makes the least direct gap 3.26 eV, as in HSE06. The band gap in HSE06 is 3.21 eV, and without phonons nothing is absorbed between the two.", "The transition across r²SCAN+rVV10's least direct gap, at the zone-boundary point k = (0, 1, 0), is forbidden or nearly so: its Kane energy 2|p|²/m is under 0.01 eV. The first transition at that point whose mean Kane energy is 1 eV or more lies 0.26 eV higher.", "The polarisations' onsets lie close together: their spread, from where one reaches 1 per μm to where all do, is 0.06 eV.", "Up to 10 eV, the mean ε₂, smoothed by 0.1 eV, has peaks of 6.7 at 4.1 eV, 5.2 at 5.1 eV and 6.9 at 7.4 eV."]}, "run_times": {"this_property": ["HSE06 single point with band energies (11 atoms, 30 k-points, bands at 5 k-points): 11 s on 16 vCPUs (AMD EPYC).", "r²SCAN+rVV10 single point with independent-particle optics (11 atoms, 48 k-points, 142 bands, k·p interpolation between the k-points): 59 s on 4 vCPUs (AMD EPYC).", "r²SCAN+rVV10 single point with independent-particle optics (11 atoms, 48 k-points, 1 k-point for the optics, 55 empty bands): 27 s on 4 vCPUs (AMD EPYC).", "Together these used 8.7 vCPU-minutes."]}}